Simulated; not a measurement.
{"formula": "Rb6AuBr2Cl3", "space_group": "C2/m", "property": "refractive index and optical absorption", "method": {"name": "r²SCAN+rVV10 by independent particles, moved to HSE06's gap, without excitons, local fields, phonons or spin–orbit coupling", "program": "dft", "known_error": "In our tests on 54 crystals with direct gaps over 1.2 eV, it missed the refractive index measured below the gap by 3% on average, while Abbe numbers were about a quarter too high, and absorption near the edge was often only half the measured."}, "notes": ["If p, d or f levels of Au form a band edge, spin–orbit coupling mixes them, which can shrink the spread between polarisations.", "The onsets rest on HSE06's gap, which is too narrow in such halides, and leave out excitons, which lower a real edge and so take back part of that error. In our tests on five, that gap lay from 1.5 eV under the measured edge of absorption to 0.3 above it.", "Coordinates of k are in the reciprocal axes of the conventional cell.", "The remaining notes are on the crystal's structure and ground state.", "In our tests on compounds of Rh, Ir, Pd, Pt or Au with oxygen or a halogen, the gap in r²SCAN+rVV10 was typically 30 to 50% narrower than HSE06's, which may itself be too wide."], "caution": "Some of these results are doubtful; see the notes after them.", "values": {"refractive_index_at_long_wavelengths": 1.68, "electronic_permittivity": 2.83, "refractive_index_at_589_nm": 1.73, "refractive_index_at_589_nm_by_polarisation": {"nearly perpendicular to the bc plane": 1.72, "at 5° from c": 1.72, "along b": 1.74}, "birefringence_at_long_wavelengths": 0.008, "birefringence_at_589_nm": 0.015, "abbe_number": 20, "onset_of_direct_absorption_at_1_per_μm_eV": 4.07, "onset_above_band_gap_eV": 0.04, "onset_of_direct_absorption_at_10_per_μm_eV": 4.07, "direct_absorption_at_589_nm_per_μm": 0, "efficiency_of_an_ideal_solar_cell_0.5_μm_thick_by_direct_absorption_percent": 0.0}, "structure": {"cell": {"a": 20.662, "b": 4.72, "c": 9.5, "beta": 103.52}, "sites": [["Rb", "4i", 0.1641, 0, 0.5895], ["Rb", "4i", 0.1697, 0, 0.0761], ["Rb", "4i", 0.4971, 0, 0.2585], ["Au", "2a", 0, 0, 0], ["Br", "4i", 0.3336, 0, 0.6675], ["Cl", "2c", 0, 0, 0.5], ["Cl", "4i", 0.3333, 0, 0.1674]], "relaxed_in": "r²SCAN+rVV10", "starting_structure": "a calculated one from the Alexandria database"}, "ground_state": {"method": "r²SCAN+rVV10", "program": "dft", "energy_above_hull_meV_per_atom": 27, "magnetic_order": "none"}, "notes_on_the_results": {"notes": ["Every transition is moved up by 0.27 eV, which makes the least direct gap 4.07 eV, as in HSE06. The band gap in HSE06 is 4.03 eV, and without phonons nothing is absorbed between the two.", "The transition across r²SCAN+rVV10's least direct gap, at the zone-boundary point k = (0.5, 0.5, −0.5), is allowed: its Kane energy 2|p|²/m is 2.90 eV, as a mean over polarisations.", "Some polarisation reaches 1 per μm at 4.07 eV, and at 4.48 eV all of them do, a spread of 0.41 eV. The first polarisation lies along b and the last nearly perpendicular to the bc plane, 90° apart.", "Up to 11 eV, the mean ε₂, smoothed by 0.1 eV, has peaks of 3.9 at 5.1 eV, 1.7 at 6.0 eV, 2.5 at 7.8 eV and 2.9 at 10.6 eV.", "Spin–orbit coupling, which is left out, narrows the least direct gap by 0.08 eV, and may move the onsets by as much."]}, "run_times": {"this_property": ["HSE06 single point with band energies (12 atoms, 15 k-points, bands at 7 k-points): 31 s on 16 vCPUs (Intel Xeon).", "r²SCAN+rVV10 single point with independent-particle optics (12 atoms, 36 k-points, 130 bands, k·p interpolation between the k-points): 98 s on 4 vCPUs (Intel Xeon).", "r²SCAN+rVV10 single point with independent-particle optics (12 atoms, 36 k-points, 1 k-point for the optics, 36 empty bands): 39 s on 4 vCPUs (Intel Xeon).", "Together these used 17 vCPU-minutes."]}}